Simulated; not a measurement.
{"formula": "K3Au2", "space_group": "Immm", "property": "relaxed structure and formation energy", "method": {"name": "r²SCAN", "program": "our DFT code", "known_error": "On alloys and other crystals with few anions or none in our tests, it missed measured formation enthalpies by 0.05 eV per atom and volumes by 1.5% on average. Its competing phases and elements may have used any of our builds. Put on one zero, their energies agreed within 0.13 meV per atom in nine of ten, but about one magnetic run in fifty ended in another state."}, "notes": ["A learned potential took the relaxation's first steps, and DFT finished it. No distortion of lower symmetry was looked for, except any that an order of spins or orbitals brings, so the crystal may be unstable against one.", "The values with spin–orbit coupling rest on a further run, with no atom moved. All the others leave it out. In our tests on six compounds, our DFT code and VASP differed by 0.01 eV per atom on average in the coupling's effect on the formation energy.", "The hull is built from a list of measured and predicted phases of these elements, in the same method. Most of those were relaxed by a learned potential and then loosely by DFT, which in a few left the potential's cell as it was.", "In our tests the cohesive energies of 22 transition metals missed by 0.4 eV per atom on average, and a compound carries its elements' errors in proportion.", "The states at the Fermi level are averaged over about 0.1 eV.", "A label such as K1 counts that element's sites, in the structure's order.", "The formation energy is relative to bcc K and fcc Au."], "values": {"formation_energy_eV_per_atom": -0.282, "energy_above_hull_meV_per_atom": 6, "cohesive_energy_eV_per_atom": 2.16, "band_gap_eV": 0.0, "states_at_fermi_level_per_eV_per_atom": 0.34, "unenhanced_sommerfeld_coefficient_mJ_per_K2_per_mol_of_atoms": 0.8, "density_g_per_cm3": 4.9, "volume_Å3_per_atom": 34.63, "magnetic_order": "none", "formation_energy_with_spin_orbit_eV_per_atom": -0.254, "band_gap_with_spin_orbit_eV": 0.0, "states_at_fermi_level_with_spin_orbit_per_eV_per_atom": 0.35, "dimensions_of_bonding": 3, "is_polar": false, "nearest_neighbours_Å": {"Au–Au": 2.81, "K–Au": 3.4}, "neighbours": {"K1": "4 Au at 3.40 Å and 8 K (4 at 3.72 and 4 at 4.16 Å)", "K2": "6 Au (4 at 3.46 and 2 at 3.57 Å) and 5 K (2 at 3.72, 1 at 3.82 and 2 at 4.16 Å)", "Au": "1 Au at 2.81 Å and 8 K (2 at 3.40, 4 at 3.46 and 2 at 3.57 Å)"}, "lowest_mixture_of_other_formulas": [{"formula": "K5Au3", "space_group": "P4/ncc", "share_of_atoms": 0.8, "formation_energy_eV_per_atom": -0.272, "structure_is_from": "Alexandria"}, {"formula": "KAu", "space_group": "Cmcm", "share_of_atoms": 0.2, "formation_energy_eV_per_atom": -0.336, "structure_is_from": "Alexandria"}], "energy_above_that_mixture_meV_per_atom": 3}, "structure": {"cell": {"a": 5.041, "b": 7.381, "c": 9.307}, "sites": [["K", "2a", 0, 0, 0], ["K", "4j", 0.5, 0, 0.2946], ["Au", "4h", 0, 0.1904, 0.5]], "relaxed_in": "r²SCAN", "before_relaxation": {"source": "a calculated one from the Open Quantum Materials Database", "space_group": "Immm", "cell": {"a": 5.086, "b": 7.473, "c": 9.559}, "sites": [["K", "2a", 0, 0, 0], ["K", "4j", 0.5, 0, 0.2961], ["Au", "4h", 0, 0.1926, 0.5]]}}, "notes_on_the_results": {"notes": ["The crystal lies 6 meV per atom above another structure of this formula, one from our own calculations in space group C2/c. That structure has a formation energy of −0.289 eV per atom and 33.7 Å³ per atom, and is listed with 10 atoms in its primitive cell. On its own mesh of k-points, that structure's gap is zero in r²SCAN.", "The relaxed crystal is itself among the listed phases, one from OQMD.", "No lower state came from starting with parallel spins."]}, "run_times": {"relaxation_and_ground_state": ["The learned potential PET-MAD, first guess at the structure, which DFT may not use (5 atoms): 10 s on 4 vCPUs (Intel Xeon).", "Our DFT code, r²SCAN single point, 5 runs (5 atoms): from 7 s (72 k-points, spin-polarised) to 18 s (600 k-points) on 4 vCPUs (Intel Xeon), summing to 58 s.", "Our DFT code, r²SCAN relaxation (5 atoms, 256 k-points, 6 steps): 42 s on 4 vCPUs (Intel Xeon).", "Our DFT code, r²SCAN single point with band energies (5 atoms, 288 k-points, bands at 228 k-points): 12 s on 16 vCPUs (Intel Xeon).", "Our DFT code, r²SCAN single point with density of states (5 atoms, 144 k-points, 1,152-point k-mesh for the density of states): 17 s on 4 vCPUs (Intel Xeon).", "Our DFT code, r²SCAN+SOC single point with density of states (5 atoms, 144 k-points, 1,152-point k-mesh for the density of states): 14 s on 16 vCPUs (Intel Xeon).", "Together these used 15 vCPU-minutes."]}}